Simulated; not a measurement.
{"formula": "In3V2F9", "space_group": "R-3c", "property": "magnetocrystalline anisotropy and orbital moments", "method": {"name": "r²SCAN with spin–orbit coupling, by second variation with a local stand-in for r²SCAN's exchange–correlation kernel in the spins' response", "program": "dft", "known_error": "Our tests hardly cover such a crystal, and so don't give its error."}, "notes": ["These values belong to the calculated collinear order, which may well not be the real one, and another order would have others.", "Spin–orbit coupling is added to the collinear state by second variation. In r²SCAN the spin moments within atomic spheres are V ±1.49 μB. This calculation leaves out the U, so its moments and gap differ from the ground state's. Without spin–orbit coupling, and on a rough k-mesh, the gap is about 1.1 eV.", "Orbital moments are means over a site's atoms, within atomic spheres, in second variation, and positive where parallel to the atom's spin.", "The finest k-mesh has 216 points, with 251 empty bands and a smearing of 0.05 eV.", "The anisotropy is for 0 K, and includes the dipolar energy. We haven't tested the orbital moments against measurements.", "The remaining notes are on the crystal's structure and ground state.", "In our tests on five chlorides and bromides, the gap in r²SCAN with a U was up to 1.5 eV too narrow. We have tested no fluoride, whose gap may be several eV too narrow.", "r²SCAN+U can choose the wrong magnetic order, or give one to a crystal that really has none."], "caution": "Some of these results are doubtful; see the notes after them.", "values": {"anisotropy_constant_MJ_per_m3": -0.14, "anisotropy_energy_meV_per_magnetic_atom": -0.11, "easy_plane_at_right_angles_to": "c", "direction_is_clear_of_the_known_error": null, "orbital_moments_μB": {"spins along c": {"V": -0.026}, "spins along a": {"V": -0.039}}}, "structure": {"cell": {"a": 10.607, "c": 14.456}, "sites": [["In", "18e", 0.3792, 0, 0.25], ["V", "12c", 0, 0, 0.1514], ["F", "18e", 0.864, 0, 0.25], ["F", "36f", 0.0137, 0.1623, 0.0876]], "relaxed_in": "r²SCAN+U (U = 1 eV on V)", "starting_structure": "a calculated one from the Alexandria database"}, "ground_state": {"method": "r²SCAN+U", "program": "dft", "energy_above_hull_meV_per_atom": 103, "magnetic_order": "antiferromagnetic"}, "notes_on_the_results": {"notes": ["In the calculated order, spins are opposed in all of the V–V pairs at 2.85 Å. The real crystal's pattern can be another.", "These values may be far off, even in sign, since it is an insulator whose V has 2 of one spin's d orbitals, and none of the other's, over 80% full.", "The spins come out lying in the plane at right angles to c. Along c they cost 0.106 meV per magnetic atom more, so K = −0.144 MJ/m³. In our tests on insulators semilocal functionals have missed by as much as this K, so which direction is easiest is in some doubt.", "In meV per magnetic atom, the energy along a less that along c is made of −0.098 from spin–orbit coupling in second variation and −0.007 from the dipolar fields of every atom's moment, an anion's too (without a sample's shape). Half the change in each element's spin–orbit energy is In −0.001, V −0.086, F −0.010. That splits what two elements cause together equally between them, and would add up to the first part if second order were exact."]}, "run_times": {"this_property": ["r²SCAN single point with force-theorem magnetic anisotropy, 2 runs (28 atoms, 3×3×3 k-mesh, spin-polarised): 43 s and 2.6 min (6×6×6 k-mesh for the non-self-consistent bands) on 16 vCPUs (AMD EPYC).", "pymatgen, Ewald sums of magnetic dipoles: 2 s on 4 vCPUs (AMD EPYC).", "Together these used 53 vCPU-minutes."]}}